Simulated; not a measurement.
{"formula": "Na2MgPdH6", "space_group": "P4/mmm", "property": "relaxed structure and formation energy", "method": {"name": "r²SCAN", "program": "dft", "known_error": "On compounds other than oxides and halides in our tests, it missed measured formation enthalpies by 0.06 eV per atom and volumes by 1.6% on average. Its competing phases and elements may have used any of our builds. Put on one zero, their energies agreed within 0.13 meV per atom in nine of ten, but about one magnetic run in fifty ended in another state."}, "notes": ["A learned potential took the relaxation's first steps, and DFT finished it. No distortion of lower symmetry was looked for, except any that an order of spins or orbitals brings, so the crystal may be unstable against one.", "The hull is built from a list of measured and predicted phases of these elements, in the same method. Most of those were relaxed by a learned potential and then loosely by DFT, which in a few left the potential's cell as it was.", "In our tests the cohesive energies of 22 transition metals missed by 0.4 eV per atom on average, and a compound carries its elements' errors in proportion.", "The states at the Fermi level are averaged over about 0.1 eV.", "The formation energy leaves out zero-point energy, which matters with so much hydrogen.", "A label such as H1 counts that element's sites, in the structure's order.", "The formation energy is relative to bcc Na, hcp Mg, fcc Pd (ferromagnetic in r²SCAN, unlike the real metal; the moments lower that metal by about 10 meV per Pd atom) and H₂ molecules.", "Our list of phases has no other structure of this formula, so none was compared."], "structure": {"cell": {"a": 3.743, "c": 7.29}, "sites": [["Na", "2g", 0, 0, 0.273], ["Mg", "1c", 0.5, 0.5, 0], ["Pd", "1d", 0.5, 0.5, 0.5], ["H", "2e", 0, 0.5, 0.5], ["H", "2f", 0, 0.5, 0], ["H", "2h", 0.5, 0.5, 0.2698]], "relaxed_in": "r²SCAN", "before_relaxation": {"source": "a calculated one from the Alexandria database", "space_group": "P4/mmm", "cell": {"a": 3.754, "c": 7.299}, "sites": [["Na", "2g", 0, 0, 0.2717], ["Mg", "1c", 0.5, 0.5, 0], ["Pd", "1d", 0.5, 0.5, 0.5], ["H", "2e", 0, 0.5, 0.5], ["H", "2f", 0, 0.5, 0], ["H", "2h", 0.5, 0.5, 0.2687]]}}, "values": {"formation_energy_eV_per_atom": -0.268, "energy_above_hull_meV_per_atom": 32, "cohesive_energy_eV_per_atom": 2.47, "band_gap_eV": 0.0, "states_at_fermi_level_per_eV_per_atom": 0.07, "unenhanced_sommerfeld_coefficient_mJ_per_K2_per_mol_of_atoms": 0.18, "density_g_per_cm3": 2.97, "volume_Å3_per_atom": 10.21, "magnetic_order": "none", "dimensions_of_bonding": 3, "is_polar": false, "nearest_neighbours_Å": {"Pd–H": 1.68, "Mg–H": 1.87, "Na–H": 2.5}, "neighbours": {"Na": "12 H (4 at 2.50, 4 at 2.65 and 4 at 2.73 Å) [NaH₁₂ cuboctahedron]", "Mg": "6 H (4 at 1.87 and 2 at 1.97 Å) [MgH₆ octahedron]", "Pd": "6 H (2 at 1.68 and 4 at 1.87 Å)", "H1": "2 Pd at 1.87 Å (180° apart) and 4 Na at 2.50 Å", "H2": "2 Mg at 1.87 Å (180° apart) and 4 Na at 2.73 Å", "H3": "1 Pd at 1.68 Å, 1 Mg at 1.97 Å and 4 Na at 2.65 Å"}, "shortest_distances_of_other_pairs_Å": {"Na–Pd": 3.12, "Na–Na": 3.31, "Na–Mg": 3.31, "Mg–Pd": 3.64, "Mg–Mg": 3.74, "Pd–Pd": 3.74}, "lowest_mixture_of_other_formulas": [{"formula": "Na2PdH4", "space_group": "I4/mmm", "share_of_atoms": 0.7, "formation_energy_eV_per_atom": -0.315, "structure_is_from": "the Materials Project"}, {"formula": "MgH2", "space_group": "P4_2/mnm", "share_of_atoms": 0.3, "formation_energy_eV_per_atom": -0.265, "structure_is_from": "the Materials Project"}], "energy_above_that_mixture_meV_per_atom": 32}, "notes_on_the_results": {"notes": ["Through its 12 H, Na shares faces with 6 Na, 4 Mg and 4 Pd, and corners with 12 Na. Through its 6 H, Mg shares faces with 8 Na, and corners with 4 Mg (Mg–H–Mg 180°) and 2 Pd. Through its 6 H, Pd shares faces with 8 Na, and corners with 2 Mg and 4 Pd (Pd–H–Pd 180°).", "No moments survive from a start with parallel spins."]}, "run_times": {"relaxation_and_ground_state": ["The learned potential PET-MAD, first guess at the structure, which DFT may not use (10 atoms): 8 s on 4 vCPUs (Intel Xeon).", "r²SCAN single point, 4 runs (10 atoms): from 7 s (100 k-points, spin-polarised) to 11 s (968 k-points) on 4 vCPUs (Intel Xeon), summing to 33 s.", "r²SCAN relaxation (10 atoms, 384 k-points, 6 steps): 21 s on 4 vCPUs (Intel Xeon).", "r²SCAN relaxation (10 atoms, 968 k-points, 6 steps): 18 s on 16 vCPUs (Intel Xeon).", "r²SCAN single point with band energies (10 atoms, 432 k-points, bands at 205 k-points): 5 s on 16 vCPUs (Intel Xeon).", "Together these used 10 vCPU-minutes."]}}